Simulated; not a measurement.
{"material": "amorphous SiO₂/largely crystalline HfO₂ with an oxide layer of 50% Lu and 50% Mg", "family": "dipole layers between amorphous silica and largely crystalline hafnia", "design": {"dopant": "Mg", "codopant": "Lu", "share": 50}, "added_cations_1e14_per_cm2": {"Lu": 3.63, "Mg": 3.63}, "method": "Learned potentials made this structure. NEP89 quenched the two films, and PET-MAD relaxed them, and then, with every mass set to 25 u, melted the middle of the stack at 5000 K, held it at 3200 K for 4.5 ps, cooled it to 1400 K in 9 ps and then to 100 K, and relaxed it. r²SCAN at 500 eV (PAW, Γ point, dipole correction) then relaxed it for up to 12 steps, towards 0.12 eV/Å. Atoms tagged 0 stayed where the potentials put them, and those tagged 2 moved as one body. The undoped stacks' and crystalline oxides' values were calculated beforehand in the DFT code, with the same PAW files. A threshold shift is the vacuum step of a blank, which is the same stack with a layer of HfO₂, less this stack's.", "check_against_measurements": "This method missed its check: for six elements, differences between mean shifts were 0.32 V off, where 0.25 was allowed and predicting no change gives 0.44. That supports a large change's direction, and not its size. The other quantities are unchecked. No measured shift was compared for Lu.", "limits": "There is no silicon channel, gate metal or fixed charge, and the layer was put at the interface by hand. The potentials have no explicit long-range electrostatics. PET-MAD's energies favour large dipoles more than r²SCAN's do, so it probably exaggerates differences between layers. The slab's free faces can set its gap. The melt's height is fixed by an assumed volume for each oxide, which the added thickness mostly repeats.", "note": "This is one small glass. Its step scatters from glass to glass by 0.6 to 1.2 V, depending on the layer, so only the mean of many is a prediction. A state's shares are as the DFT code divides it among the atoms, and another division would give other shares.", "zero_of_the_shifts": "The blank only adds HfO₂ to HfO₂, which should shift nothing, yet its vacuum step lies 0.26 ± 0.05 V from that of the stack with no layer, for an unknown cause. So the zero of these shifts is unsure by about that much, and those from the blank were mostly more negative than the measured ones.", "threshold_shift_of_all_cells_V": {"mean": -0.289, "standard_error": 0.077, "cells": 128, "mean_from_the_stack_with_no_layer": -0.025}, "r2SCAN": {"vacuum_step_hafnia_less_silica_eV": -1.348, "slab_gap_eV": 4.157, "highest_filled_state_shares": {"O": 0.84, "Si": 0.01, "Hf": 0.01, "Mg": 0.0, "Lu": 0.14}, "lowest_empty_state_shares": {"O": 0.4, "Si": 0.0, "Hf": 0.6, "Mg": 0.0, "Lu": 0.0}, "threshold_shift_V": 0.009, "largest_force_left_eV_per_angstrom": 0.079, "dopants": {"Lu": {"effective_coordination_number": 5.66, "oxygen_bond_angstrom": 2.239, "share_of_its_oxygens_on_Si": 0.5, "share_of_its_oxygens_on_Hf": 0.55}, "Mg": {"effective_coordination_number": 4.5, "oxygen_bond_angstrom": 2.043, "share_of_its_oxygens_on_Si": 0.6, "share_of_its_oxygens_on_Hf": 0.4}}, "Si_O_Si_bridges": 41, "oxygens_on_one_Si": 14, "O_O_bonds": 0}, "structure_from_the_learned_potentials": {"cell_angstrom": [10.5, 10.5, 29.0], "elements": "O Si O O O O Si O O O Si O O O Si O O Si O Si O Si O O O Si O Si Si O Si Si O O O O Si O O O O O Si O O O O O Si Si Si Si O O O O O O O O Si O O Si Si Si O O Si O Si O Hf O O O Hf Hf Hf O O O Hf Hf O O O Hf Hf O O Hf O O O O Hf O O Hf Hf Hf O O O O O O Hf O Hf O O O O O Hf O Hf Hf O Hf O Hf O O O O O O Hf O Hf O O O O O Hf Hf O O O O O Mg O Lu O O Lu Lu O O Lu O Mg O O Mg O Mg", "tags": "101011110110010110111010100010111101110000100001001010100100000101101100222222211122122112121111122112221122211121212121212121212211221212111211111111111111111111", "positions_angstrom": [[6.392, 1.76, 16.167], [9.276, 6.598, 9.129], [1.289, 0.855, 13.68], [2.996, 5.014, 5.412], [7.394, 1.983, 11.479], [8.035, 8.375, 13.245], [9.823, 6.096, 11.948], [9.521, 10.363, 12.698], [1.563, 6.036, 7.143], [8.886, 6.562, 10.692], [1.987, 1.497, 12.385], [9.256, 2.443, 7.696], [2.486, 1.594, 9.136], [6.034, 2.785, 13.706], [8.118, 1.306, 7.585], [7.134, 10.049, 11.285], [4.331, 4.983, 12.582], [5.619, 5.34, 8.683], [2.717, 0.39, 11.467], [3.516, 0.631, 10.095], [8.656, 3.177, 13.462], [3.418, 9.474, 7.666], [2.023, 4.752, 13.736], [8.483, 7.932, 8.611], [7.393, 0.336, 13.973], [4.455, 5.193, 6.115], [5.246, 6.572, 5.752], [1.819, 4.564, 6.479], [5.311, 2.025, 14.933], [4.248, 5.209, 7.773], [7.533, 6.859, 13.527], [0.903, 3.687, 10.614], [0.306, 7.134, 12.705], [10.374, 4.687, 11.363], [0.328, 7.123, 9.075], [6.21, 6.715, 12.6], [7.956, 9.956, 12.724], [2.353, 4.332, 10.982], [0.644, 3.569, 8.984], [4.739, 2.2, 7.829], [10.146, 8.079, 6.701], [4.772, 8.794, 7.09], [2.481, 7.965, 16.164], [6.522, 4.073, 8.164], [7.016, 1.912, 6.552], [3.622, 9.763, 9.269], [6.17, 6.789, 8.211], [5.063, 1.089, 10.411], [5.922, 2.996, 7.073], [5.887, 7.631, 6.837], [6.695, 0.931, 10.48], [8.675, 8.676, 7.185], [4.352, 0.809, 14.615], [8.685, 10.321, 7.234], [0.803, 2.284, 11.499], [0.257, 4.085, 6.376], [2.465, 3.141, 7.001], [8.731, 5.79, 13.141], [2.119, 8.528, 7.519], [7.323, 1.287, 9.0], [10.026, 3.853, 7.83], [3.101, 0.407, 6.933], [5.366, 3.873, 5.813], [5.665, 5.41, 11.808], [0.922, 7.451, 7.582], [7.258, 3.031, 12.681], [6.862, 4.368, 11.888], [9.201, 5.213, 8.23], [2.925, 4.215, 12.519], [5.32, 5.517, 10.238], [3.167, 1.871, 7.681], [7.318, 8.254, 6.347], [9.559, 2.387, 22.058], [8.204, 9.391, 23.519], [2.953, 5.887, 23.529], [8.204, 5.887, 23.52], [9.572, 5.886, 22.052], [6.902, 4.134, 23.158], [9.571, 9.388, 22.05], [9.315, 9.348, 15.641], [7.474, 6.44, 15.09], [9.371, 7.642, 17.866], [1.657, 7.637, 23.159], [6.909, 7.638, 23.15], [6.796, 5.848, 19.998], [8.145, 0.651, 21.569], [5.754, 2.389, 23.587], [8.054, 0.427, 15.902], [7.94, 7.524, 19.436], [2.895, 4.13, 21.578], [1.464, 2.343, 19.412], [1.649, 0.639, 23.166], [9.389, 5.835, 19.793], [4.019, 9.533, 19.852], [1.532, 8.548, 14.955], [6.482, 3.938, 18.287], [5.18, 9.538, 17.959], [0.501, 2.387, 23.588], [5.424, 4.135, 21.774], [5.105, 2.501, 17.816], [2.569, 4.123, 19.443], [4.319, 5.888, 22.056], [0.176, 4.135, 21.776], [5.764, 5.892, 23.578], [3.106, 2.617, 12.764], [8.886, 2.38, 19.836], [2.908, 7.639, 21.574], [5.423, 0.641, 21.774], [4.307, 2.389, 22.065], [9.357, 2.08, 15.664], [2.614, 0.666, 19.368], [1.505, 7.798, 17.546], [5.765, 9.386, 23.58], [3.934, 4.348, 17.92], [5.434, 7.639, 21.762], [6.767, 9.174, 19.397], [6.902, 0.64, 23.157], [1.717, 2.384, 15.955], [4.319, 9.389, 22.058], [0.022, 9.372, 18.161], [2.945, 2.39, 23.547], [2.756, 7.678, 19.48], [8.146, 4.128, 21.57], [8.126, 4.222, 19.421], [0.512, 5.891, 23.583], [3.9, 0.77, 17.727], [2.953, 9.39, 23.53], [4.027, 2.457, 19.795], [0.175, 0.642, 21.775], [2.894, 0.651, 21.579], [5.42, 5.8, 18.52], [1.478, 9.355, 19.619], [1.651, 4.134, 23.165], [8.196, 2.389, 23.538], [6.261, 1.069, 18.705], [0.186, 7.638, 21.765], [4.477, 3.141, 15.825], [8.159, 7.64, 21.565], [7.922, 0.464, 19.51], [0.117, 5.883, 17.881], [9.314, 9.334, 19.896], [0.511, 9.385, 23.581], [9.176, 4.356, 17.607], [1.282, 0.33, 17.562], [9.107, 0.445, 17.866], [10.371, 8.978, 13.881], [3.581, 9.113, 16.446], [8.865, 4.494, 15.284], [4.003, 5.84, 20.015], [6.896, 6.935, 17.765], [0.228, 2.307, 17.433], [2.534, 0.454, 15.559], [2.849, 6.465, 15.731], [4.371, 7.578, 18.239], [2.652, 4.254, 15.901], [1.351, 4.272, 17.717], [7.91, 7.923, 16.347], [0.046, 5.688, 15.748], [6.713, 9.526, 16.658], [9.893, 1.625, 13.629], [1.534, 6.023, 19.457], [1.295, 6.478, 14.303]]}, "structure_after_r2SCAN": {"cell_angstrom": [10.5, 10.5, 29.0], "elements": "O Si O O O O Si O O O Si O O O Si O O Si O Si O Si O O O Si O Si Si O Si Si O O O O Si O O O O O Si O O O O O Si Si Si Si O O O O O O O O Si O O Si Si Si O O Si O Si O Hf O O O Hf Hf Hf O O O Hf Hf O O O Hf Hf O O Hf O O O O Hf O O Hf Hf Hf O O O O O O Hf O Hf O O O O O Hf O Hf Hf O Hf O Hf O O O O O O Hf O Hf O O O O O Hf Hf O O O O O Mg O Lu O O Lu Lu O O Lu O Mg O O Mg O Mg", "tags": "101011110110010110111010100010111101110000100001001010100100000101101100222222211122122112121111122112221122211121212121212121212211221212111211111111111111111111", "positions_angstrom": [[6.077, 1.645, 16.078], [9.276, 6.598, 9.129], [1.139, 0.825, 13.578], [2.996, 5.014, 5.412], [7.333, 1.9, 11.472], [7.956, 8.295, 13.15], [9.674, 6.017, 11.904], [9.323, 10.349, 12.725], [1.563, 6.036, 7.143], [8.779, 6.523, 10.648], [1.897, 1.461, 12.327], [9.256, 2.443, 7.696], [2.486, 1.594, 9.136], [5.879, 2.686, 13.646], [8.118, 1.306, 7.585], [7.04, 9.969, 11.168], [4.194, 4.978, 12.592], [5.619, 5.34, 8.683], [2.664, 0.354, 11.442], [3.485, 0.624, 10.093], [8.503, 3.142, 13.403], [3.418, 9.474, 7.666], [1.821, 4.673, 13.654], [8.483, 7.932, 8.611], [7.059, 0.141, 13.875], [4.455, 5.193, 6.115], [5.246, 6.572, 5.752], [1.819, 4.564, 6.479], [5.04, 1.943, 14.813], [4.248, 5.209, 7.773], [7.369, 6.809, 13.414], [0.835, 3.672, 10.599], [0.125, 7.077, 12.646], [10.25, 4.622, 11.33], [0.328, 7.123, 9.075], [6.067, 6.711, 12.474], [7.778, 9.884, 12.642], [2.264, 4.353, 10.951], [0.644, 3.569, 8.984], [4.739, 2.2, 7.829], [10.146, 8.079, 6.701], [4.772, 8.794, 7.09], [2.172, 7.87, 16.064], [6.522, 4.073, 8.164], [7.016, 1.912, 6.552], [3.622, 9.763, 9.269], [6.17, 6.789, 8.211], [5.021, 1.112, 10.393], [5.922, 2.996, 7.073], [5.887, 7.631, 6.837], [6.639, 0.892, 10.434], [8.675, 8.676, 7.185], [4.08, 0.73, 14.489], [8.685, 10.321, 7.234], [0.742, 2.249, 11.421], [0.257, 4.085, 6.376], [2.465, 3.141, 7.001], [8.546, 5.718, 13.057], [2.119, 8.528, 7.519], [7.323, 1.287, 9.0], [10.026, 3.853, 7.83], [3.101, 0.407, 6.933], [5.366, 3.873, 5.813], [5.506, 5.37, 11.768], [0.922, 7.451, 7.582], [7.106, 2.966, 12.634], [6.675, 4.294, 11.845], [9.201, 5.213, 8.23], [2.804, 4.188, 12.485], [5.191, 5.488, 10.203], [3.167, 1.871, 7.681], [7.318, 8.254, 6.347], [9.096, 2.267, 21.892], [7.741, 9.271, 23.353], [2.49, 5.766, 23.363], [7.74, 5.766, 23.354], [9.108, 5.766, 21.886], [6.439, 4.014, 22.992], [9.108, 9.268, 21.884], [9.058, 9.239, 15.676], [7.221, 6.369, 14.96], [8.979, 7.5, 17.727], [1.194, 7.516, 22.993], [6.445, 7.517, 22.984], [6.369, 5.739, 19.857], [7.682, 0.531, 21.402], [5.291, 2.269, 23.421], [7.717, 0.318, 15.779], [7.523, 7.403, 19.282], [2.432, 4.009, 21.412], [1.049, 2.22, 19.276], [1.186, 0.519, 23.0], [8.966, 5.713, 19.646], [3.585, 9.441, 19.69], [1.254, 8.483, 14.852], [6.078, 3.816, 18.154], [4.806, 9.447, 17.839], [0.038, 2.267, 23.422], [4.961, 4.014, 21.608], [4.719, 2.381, 17.682], [2.165, 4.002, 19.295], [3.856, 5.767, 21.89], [-0.288, 4.014, 21.609], [5.3, 5.772, 23.412], [3.014, 2.592, 12.696], [8.448, 2.267, 19.688], [2.445, 7.519, 21.408], [4.96, 0.521, 21.608], [3.844, 2.268, 21.899], [9.04, 1.905, 15.539], [2.178, 0.536, 19.2], [1.142, 7.693, 17.393], [5.302, 9.265, 23.414], [3.538, 4.221, 17.769], [4.971, 7.518, 21.596], [6.344, 9.041, 19.274], [6.439, 0.52, 22.991], [1.386, 2.293, 15.831], [3.856, 9.268, 21.892], [-0.423, 9.277, 17.93], [2.482, 2.27, 23.381], [2.327, 7.583, 19.32], [7.683, 4.008, 21.404], [7.715, 4.105, 19.26], [0.049, 5.77, 23.416], [3.489, 0.685, 17.555], [2.49, 9.27, 23.364], [3.608, 2.35, 19.639], [-0.288, 0.521, 21.609], [2.431, 0.53, 21.413], [5.009, 5.684, 18.383], [1.04, 9.242, 19.435], [1.187, 4.014, 22.999], [7.732, 2.269, 23.372], [5.82, 0.92, 18.584], [-0.277, 7.518, 21.599], [4.189, 3.068, 15.669], [7.696, 7.519, 21.399], [7.506, 0.339, 19.36], [-0.262, 5.784, 17.762], [8.88, 9.211, 19.714], [0.048, 9.264, 23.415], [8.786, 4.258, 17.45], [0.9, 0.218, 17.394], [8.716, 0.385, 17.745], [10.083, 8.852, 13.838], [3.283, 9.004, 16.335], [8.554, 4.466, 15.185], [3.568, 5.698, 19.852], [6.496, 6.798, 17.607], [-0.139, 2.198, 17.289], [2.259, 0.358, 15.467], [2.563, 6.377, 15.638], [3.985, 7.472, 18.144], [2.329, 4.152, 15.81], [0.956, 4.159, 17.589], [7.536, 7.817, 16.256], [-0.245, 5.604, 15.624], [6.38, 9.424, 16.568], [9.764, 1.594, 13.614], [1.113, 5.925, 19.316], [1.072, 6.392, 14.214]]}, "run_times": ["melt and quench of 2 cells with the learned potential PET-MAD, 64 runs (162 atoms): 2,270 to 4,951 s each on 4 vCPUs (AMD EPYC, Intel Xeon).", "r²SCAN relaxation, 128 runs (162 atoms): 87 to 965 s each on 16 vCPUs (AMD EPYC, Intel Xeon).", "HSE06 single point, 4 runs (162 atoms): 624 to 1,263 s each on 16 vCPUs (AMD EPYC, Intel Xeon)."]}